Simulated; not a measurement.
{"formula": "Zn4Se3S", "space_group": "P-43m", "property": "point defect", "of": {"defect": "interstitial H"}, "method": {"name": "DD-RSH-CAM supercell at one k-point, with the atoms relaxed from where r²SCAN left them after a search in PBEsol, and corrected for its size, with r²SCAN's changes of energy in a larger supercell of 96 atoms", "program": "VASP 6.6.1, with our DFT code for the band gap and the permittivities, and pydefect 0.10.1 for the correction", "known_error": "Hydrogen's levels were 0.13 eV from measured ones on average in eight semiconductors; those tests had no larger supercell and no relaxation in the hybrid."}, "notes": ["Only its likeliest places were calculated, so a lower one may have been missed. Only the nearest neighbours are listed, so longer bonds may be left out.", "The remaining notes are on the crystal's structure and ground state.", "The gap in r²SCAN is typically 20 to 30% too narrow, by our tests."], "values": {"host_band_gap_eV": 3.21, "stable_charges": [1, -1], "transition_levels": [{"charges": "+1/-1", "above_valence_band_eV": 2.25, "below_conduction_band_eV": 0.96}]}, "structure": {"cell": {"a": 5.597}, "sites": [["Zn", "4e", 0.2436, 0.2436, 0.2436], ["Se", "3c", 0, 0.5, 0.5], ["S", "1a", 0, 0, 0]], "relaxed_in": "r²SCAN", "starting_structure": "an ordered model of a disordered alloy, made by putting other elements into a structure from the Materials Project or the Crystallography Open Database and relaxing it with the learned potential PET-OMat"}, "ground_state": {"method": "r²SCAN", "program": "our DFT code", "energy_above_hull_meV_per_atom": 7, "magnetic_order": "none"}, "notes_on_the_results": {"notes": ["Charges from +1 to −1 were calculated, in a supercell of 48 atoms whose images lie 9.7 Å apart. There, at one mean-value k-point, away from Γ, VASP relaxed 14 defect structures with PBEsol, and then, with r²SCAN, the best at each charge that the defect held. A relaxation stops, often at its first step in the second functional, once it is predicted to gain under 4 meV more in the first or 8 meV in the second, and that gain is counted. One that runs out of steps may have up to 50 meV left. The size correction (after Kumagai and Oba) uses a static permittivity of 9.3.", "VASP then relaxed the perfect cell and four of the defect's structures in DD-RSH-CAM, on the same lattice. The perfect cell's atoms moved by up to 0.03 Å, which gained 0.01 eV, and the defect's structures were given the same moves beforehand. The valence-band top is the perfect cell's highest level, moved by r²SCAN's step from its k-point to the true top. The gap of 3.21 eV is DD-RSH-CAM's by our DFT code on r²SCAN's structure, less the 0.01 eV by which relaxing narrowed it at the cell's k-point. DD-RSH-CAM's share of exact exchange falls from 100% at short range to 16% at long range, which is the inverse of the crystal's electronic permittivity, and is half way between at 0.4 Å.", "With r²SCAN, VASP also relaxed the states that are stable or nearly so in a larger supercell, of 96 atoms whose images lie 13.7 Å apart, and corrected them likewise. That changed their energies by +0.02 eV at +1, 0.00 eV at 0 and 0.00 eV at −1. DD-RSH-CAM wasn't run in that cell, and its energies at those charges are given the same changes.", "As the Fermi level rises through the gap, the defect's charge goes from +1 to −1. (+1/−1) lies 2.25 eV above the valence-band top and 0.96 eV below the conduction-band bottom. It takes more than one electron at once (negative U), and there the charge 0 lies 0.79 eV higher.", "Counting from the valence-band top, the study from r²SCAN's energies, in HSE06's gap of 2.6 eV, has (+1/−1) at 1.80 eV. That puts (+1/−1) 0.78 eV below HSE06's conduction-band bottom.", "At a charge of +1, it has 1 S at 1.33 Å, and one Zn atom has moved 0.9 Å away from it. At a charge of −1, it has 2 Zn at 1.82 Å.", "The defect's own relaxation in DD-RSH-CAM gained 0.03 eV at +1, 0.02 eV at 0 and 0.06 eV at −1.", "From H₂ gas at 1000 K and 1 bar, whatever else that would form, H⁺ costs 0.17 eV with the Fermi level at the valence-band top."]}, "run_times": {"this_property": ["Our DFT code, r²SCAN DFPT permittivity and Born charges with their ground state (8 atoms, 5×5×5 k-mesh, 5×5×5 k-mesh for the density and further k-points of its own for the field's response): 40 s on 4 vCPUs (Intel Xeon).", "Our DFT code, RPA@r²SCAN dielectric matrix at one q-point with its ground state (8 atoms, 4 k-points, 732 empty bands, 150 eV screening cutoff): 12 s on 16 vCPUs (AMD EPYC).", "Our DFT code, DD-RSH-CAM single point (8 atoms, 54 k-points): 19 s on 16 vCPUs (AMD EPYC).", "Our DFT code, r²SCAN single point (8 atoms, 54 k-points): 5 s on 4 vCPUs (AMD EPYC).", "Our DFT code, HSE06 single point (8 atoms, 54 k-points): 9 s on 16 vCPUs (AMD EPYC).", "Our DFT code, r²SCAN single point with band energies (8 atoms, 108 k-points, bands at 4 k-points): 7 s on 4 vCPUs (AMD EPYC).", "Our DFT code, r²SCAN DFPT Γ-point phonons, permittivity and Born charges with their ground state (8 atoms, 5×5×5 k-mesh, 5×5×5 k-mesh for the density and further k-points of its own for the field's response): 20 s on 16 vCPUs (AMD EPYC).", "pydefect, finite-size charge corrections, 23 runs: 2 to 3 s each on 4 vCPUs (AMD EPYC), summing to 48 s.", "Its runs, timed or not, include those on the perfect crystal, and the semilocal search for the defect's structures."]}}